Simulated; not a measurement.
{"formula": "AuZnIn", "space_group": "F-43m", "property": "optical response and colour of a metal", "method": {"name": "r²SCAN", "program": "dft", "known_error": "In our tests on 21 metals, its reflectance near 633 nm missed the measured one by 4 percentage points in the median, but by 19 to 28 in copper, TiN and AuAl₂, and in an earlier test by 38 in VN."}, "notes": ["The spectrum is that of independent particles, without local fields or spin–orbit coupling. The free electrons' damping isn't calculated, but taken as 0.1 eV. The transitions between bands are smeared by 0.1 eV, and their lifetimes, which would smooth peaks and dips, are left out.", "A reflectance is a flat surface's at normal incidence, and the colour is that of its mirror reflection in daylight. They and ε are means over polarisations. The film is free-standing and has that mean ε, and the sunlight is AM1.5G. The sphere is far smaller than the wavelength, and a value for a range is a mean over photon energy. The dip is the lowest clear local minimum from 390 to 750 nm, and its place is only rough.", "r²SCAN puts the filled d bands of Au too high, so any transitions from them begin too low, in a true metal by some tenths of an eV.", "The lowest plasmon is taken as the first energy at which ε₁ rises through zero with an ε₂ under 2, or under 5 if that zero is sharp. The strongest peak of energy loss can lie far higher. Over 8 eV ε₁ often grazes zero, so the plasmon can be many eV wide, and another zero could have counted. Its energy hasn't been tested against measurement."], "values": {"unscreened_plasma_energy_of_free_electrons_eV": 8.58, "lowest_plasmon_eV": 8.52, "interband_onset_eV": null, "reflectance_percent": {"450 nm": 61, "550 nm": 68, "633 nm": 81, "650 nm": 82}, "permittivity_at_633_nm": {"ε1": -17, "ε2": 8.8}, "dip_in_reflectance": {"wavelength_nm": 480, "reflectance_percent": 56}, "interband_ε2": {"0.5 eV": 24, "0.75 eV": 24, "1 eV": 24, "1.25 eV": 23, "1.5 eV": 15, "2 eV": 7.8, "3 eV": 11, "5 eV": 3.9}, "plasmonic_quality_−ε1/ε2_at_633_nm": 1.9, "colour_CIELAB": {"L*": 87, "a*": 8, "b*": 7, "C*": 11}, "sunlight_absorbed_by_an_opaque_piece_percent": 20, "daylight_through_a_10_nm_film_percent": 35, "absorption_of_a_small_sphere_in_water_um2_per_um3": {"400 to 700 nm": 16, "700 to 1350 nm": 1.9}, "mean_interband_ε2_from_800_to_2500_nm": 22}, "structure": {"cell": {"a": 6.301}, "sites": [["Au", "4a", 0, 0, 0], ["Zn", "4c", 0.25, 0.25, 0.25], ["In", "4d", 0.75, 0.75, 0.75]], "relaxed_in": "r²SCAN", "starting_structure": "a calculated one from the Open Quantum Materials Database"}, "ground_state": {"method": "r²SCAN", "program": "dft", "energy_above_hull_meV_per_atom": 28, "magnetic_order": "none"}, "notes_on_the_results": {"notes": ["With the transitions between bands, the lowest plasmon lies at 8.52 eV, where the mean ε₁ rises through zero and ε₂, with the free electrons' part, is 1.6.", "Up to 8 eV, the mean ε₂ of the transitions between bands has local peaks of 16 at 2.8 eV and 3.9 at 5.0 eV. It is already over 1 at 0.3 eV, the lowest energy that is looked at, so no onset is given. A clear window, in which it stays under 1 just above the plasmon, is looked for only where the plasmon lies under 5 eV.", "Between 0.5 and 5 eV, a small sphere of it in water absorbs with its most prominent peak at 4.39 eV, where its cross-section for each volume is 160 μm² per μm³ and ε is −3.4 + 2.9i. The sphere's plasmon needs ε₁ near −3.5 and a small ε₂."]}, "run_times": {"this_property": ["r²SCAN single point with independent-particle optics (3 atoms, 1,024 k-points, 42 bands, k·p interpolation between the k-points): 23 s on 4 vCPUs (AMD EPYC)."]}}